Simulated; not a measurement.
{"formula": "Sb", "space_group": "R-3m", "property": "sound speeds, the Debye temperature, and rough estimates of the thermal conductivity", "method": {"name": "Christoffel's equation for sound, starting from the crystal as relaxed in revTPSS", "program": "VASP 6.6.1", "in_general": "The elastic constants, from strained cells in the ground state's own method, give the speeds and the Debye temperature. Cahill's model gives the conductivity of a glass, and Slack's formula a rough one for the crystal, with no scattering calculated and the anharmonicity guessed from Poisson's ratio. In our test on 51 measured crystals, with r²SCAN's elastic constants, Slack's was typically off by a factor of 2.6, either way. The ground state's own program gives the stresses. Our own scripts fit the elastic constants to them, and apply the published formulas."}, "values": {"longitudinal_sound_speed_of_a_polycrystal_in_km/s": null, "shear_sound_speed_of_a_polycrystal_in_km/s": null, "Debye_mean_of_the_sound_speeds_in_km/s": null, "highest_sound_speed_in_any_direction_in_km/s": null, "lowest_sound_speed_in_any_direction_in_km/s": null, "acoustic_impedance_of_a_polycrystal_in_MRayl": null, "Debye_temperature_from_the_elastic_constants_in_K": null, "least_lattice_thermal_conductivity_at_300_K_by_Cahill's_model_in_W/(m_K)": null, "lattice_thermal_conductivity_at_300_K_by_Slack's_formula_in_W/(m_K)": null}, "structure": {"cell": {"a": 4.374, "c": 11.294}, "sites": [["Sb", "6c", 0, 0, 0.2347]], "relaxed_in": "revTPSS", "starting_structure": "a measured one from the Crystallography Open Database"}, "notes_on_the_results": {"notes": ["Sound, from the elastic constants by VASP's revTPSS: not settled. The energy jumps in a strained cell, as it does where the electrons end in another state, so the stresses give no reliable elastic constants."]}, "run_times": {"this_calculation": ["The learned potential PET-OMat, finite-difference Hessian to precondition DFT's relaxation, 4 runs (2 atoms): 6 to 7 s each on 4 vCPUs (AMD EPYC), summing to 27 s.", "VASP, revTPSS relaxation in a fixed cell for the elastic constants, 4 runs (2 atoms, 19×19×19 k-mesh): from 9.8 min to 17 min (both of those: 3 steps) on 32 vCPUs, summing to 49 min.", "Together these used 26 vCPU-hours."]}}